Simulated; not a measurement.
{"formula": "NdTiGe", "space_group": "P4/nmm", "property": "Bader charges", "method": {"name": "r²SCAN, with Bader's analysis of the density", "program": "our DFT code", "known_error": "In our tests on ten compounds of lanthanides with 4f in the core, our DFT code's charge on the lanthanide was 0.03 to 0.08 e higher than VASP's, and no other element's differed by more."}, "notes": ["A Bader charge is not an oxidation state: in a salt it's usually smaller, and in an alloy it also counts how the atoms share the space.", "Our own script averages the atoms' charges, and gives any maximum of the density on a bond between two like atoms of a non-metal or metalloid to those atoms.", "Electrons between the atoms, as in an electride, count as an atom's unless the density has a maximum there.", "The remaining notes are on the crystal's structure and ground state.", "A real form can lie above another if it is made at high pressure or temperature. DFT can also misrank two forms, as r²SCAN puts rutile above anatase, and hcp Co above bcc.", "Nd is calculated as trivalent, with its 4f electrons held in the core, so their moment and levels are left out. Its PAW file is pslibrary's, regenerated with an added f projector that was set by agreement with VASP.", "A non-collinear magnetic order, of which none was calculated, may be lower.", "r²SCAN can give a metal moments that are too large, or that the real one lacks, and can choose the wrong order."], "caution": "The crystal's structure or ground state is in some doubt; see the notes after the results.", "structure": {"origin_choice": 2, "cell": {"a": 4.113, "c": 8.051}, "sites": [["Nd", "2c", 0.25, 0.25, 0.3506], ["Ti", "2a", 0.75, 0.25, 0], ["Ge", "2c", 0.25, 0.25, 0.7773]], "relaxed_in": "r²SCAN", "starting_structure": "a measured one from the Crystallography Open Database"}, "values": {"mean_charges_e": {"Nd": 1.19, "Ti": 0.9, "Ge": -2.09}, "mean_basin_volumes_Å3": {"Nd": 23.9, "Ti": 14.2, "Ge": 30.1}}, "ground_state": {"method": "r²SCAN", "program": "our DFT code", "energy_above_hull_meV_per_atom": 8, "magnetic_order_without_4f_moments": "ferromagnetic", "kind_of_order_is_decided_in_this_method": false}, "notes_on_the_results": {"notes": ["The remaining notes are on the crystal's structure and ground state.", "The crystal lies 8 meV per atom above another structure of this formula, one built by analogy in space group I4/mmm.", "The magnetic order is undecided, since the lowest states are too close to rank with confidence."]}, "run_times": {"this_property": ["Our DFT code, r²SCAN single point with Bader charges (6 atoms, 720 k-points, spin-polarised): 58 s on 4 vCPUs (AMD EPYC)."]}}